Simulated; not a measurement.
{"formula": "In3GaAs4", "space_group": "P-43m", "property": "lattice thermal conductivity", "of": {"temperature_K": 600}, "method": {"name": "the phonons' Boltzmann equation with three-phonon, four-phonon and isotope scattering, and wave-like tunnelling between branches, on forces from r²SCAN+rVV10", "program": "The DFT code, phono3py 4.13 and FourPhonon 1.3, with our own scripts for the force constants", "known_error": "In our test of r²SCAN near 300 K on 44 crystals that are bonded in three dimensions, it lay typically 13% above single crystals' measured values and 50% above polycrystals', and one in ten was off by a factor of 2."}, "notes": ["The conductivity is the ordered model's. Scattering by disorder is left out, so the disordered alloy's may be several times lower, above all where it mixes unlike masses.", "The conductivity is a mean over directions, for the perfect lattice as it is at 0 K, whether or not that survives to this temperature.", "The force constants were fitted to the forces in 78 randomly displaced supercells, without the long-range forces of Born charges, for which the crystal's gap in r²SCAN+rVV10 is too narrow.", "The strongest bonds set the cubic forces' share, which says little of a loosely held atom.", "The carriers' medians are weighted by the heat that each mode carries, and that of the free path needn't be the product of the other two. These medians follow whichever modes still carry the heat, so more scattering can raise them.", "Branches are counted from the lowest at each wavevector.", "The phonons' mesh has 1,331 wavevectors, and a listed mode's share of the heat is that of all its equivalent wavevectors together. The modes nearest Γ also stand for the longer waves that the mesh misses, so their shares, and those of the lowest frequencies, depend on the mesh. The four-phonon rates are sampled at random, so the lifetime and share of a mode that is scattered mostly that way can be far off.", "Tunnelling between branches is in the conductivity, and is left out of the shares of the heat and of the medians. Tunnelling isn't calculated again for any figure in grains, with one isotope or without four-phonon scattering.", "The grains' walls are taken to scatter every phonon.", "Wavevectors q are in the reciprocal axes of the conventional cell."], "caution": "The crystal's structure or ground state is in some doubt; see the notes after the results.", "structure": {"cell": {"a": 5.973}, "sites": [["In", "3c", 0, 0.5, 0.5], ["Ga", "1a", 0, 0, 0], ["As", "4e", 0.2395, 0.2395, 0.2395]], "relaxed_in": "r²SCAN+rVV10", "starting_structure": "an ordered model of a disordered alloy, made by putting other elements into a structure from the Materials Project or the Crystallography Open Database and relaxing it with the learned potential PET-OMat"}, "values": {"conductivity_W_per_m_K": 7.7, "isotopically_pure_conductivity_W_per_m_K": 7.7, "conductivity_in_100_nm_grains_W_per_m_K": 3.8, "lattice_thermal_diffusivity_mm2_per_s": 5.0, "isochoric_heat_capacity_MJ_per_m3_K": 1.53, "heat_carriers": {"median_free_path_nm": 120, "median_speed_km_per_s": 2.3, "median_lifetime_ps": 53, "percent_of_heat_capacity_that_carries_half_the_heat": 0.95}, "frequency_below_which_heat_is_carried_cm-1": {"50%": 37, "90%": 93}, "percent_of_heat_by_frequency_cm-1": {"0 to 20": 15, "20 to 40": 38, "40 to 60": 28, "60 to 80": 7, "80 to 100": 4, "100 to 120": 3, "120 to 140": 3, "over 140": 3}, "percent_of_heat_by_branch": {"1": 28, "2": 27, "3": 22, "4": 2, "5": 1, "6": 3, "7 to 24": 16}, "modes_that_carry_the_most_heat": [{"branch": 3, "at": "q = (1/11, 0, 0)", "equivalent_wavevectors": 6, "frequency_cm-1": 21, "speed_km_per_s": 4.1, "lifetime_ps": 180, "percent_of_heat": 6.2}, {"branch": 3, "at": "q = (1/11, 1/11, 0)", "equivalent_wavevectors": 12, "frequency_cm-1": 32, "speed_km_per_s": 4.3, "lifetime_ps": 87, "percent_of_heat": 5.9}, {"branch": 1, "at": "q = (1/11, 0, 0)", "equivalent_wavevectors": 6, "frequency_cm-1": 14, "speed_km_per_s": 2.6, "lifetime_ps": 250, "percent_of_heat": 3.6}, {"branch": 2, "at": "q = (1/11, 0, 0)", "equivalent_wavevectors": 6, "frequency_cm-1": 14, "speed_km_per_s": 2.6, "lifetime_ps": 250, "percent_of_heat": 3.6}, {"branch": 1, "at": "q = (2/11, 1/11, 0)", "equivalent_wavevectors": 24, "frequency_cm-1": 24, "speed_km_per_s": 2.4, "lifetime_ps": 100, "percent_of_heat": 3.3}, {"branch": 3, "at": "q = (2/11, 1/11, 0)", "equivalent_wavevectors": 24, "frequency_cm-1": 48, "speed_km_per_s": 3.9, "lifetime_ps": 37, "percent_of_heat": 3.2}, {"branch": 2, "at": "q = (1/11, 1/11, 0)", "equivalent_wavevectors": 12, "frequency_cm-1": 19, "speed_km_per_s": 2.6, "lifetime_ps": 110, "percent_of_heat": 2.8}, {"branch": 1, "at": "q = (2/11, 1/11, 1/11)", "equivalent_wavevectors": 24, "frequency_cm-1": 26, "speed_km_per_s": 2.2, "lifetime_ps": 100, "percent_of_heat": 2.7}], "heat_capacity_weighted_anharmonic_linewidth_percent_of_frequency": 2.3, "cubic_forces_at_classical_thermal_displacements_percent_of_harmonic": 25, "four_phonon_percent_of_heat_carrying_phonons_scattering": 25, "tunnelling_percent_of_conductivity": 2}, "ground_state": {"method": "r²SCAN+rVV10", "program": "dft", "energy_above_hull_meV_per_atom": 15, "magnetic_order": "none"}, "notes_on_the_results": {"notes": ["The conductivity would be 37% higher without four-phonon scattering, and 1% lower in the relaxation-time approximation.", "Our own correction for the longest sound waves, which phono3py's mesh samples poorly, gives 11% of the conductivity.", "A separate calculation of its harmonic spectrum, by frozen waves, found no imaginary mode at its own wavevectors.", "The remaining notes are on the crystal's structure and ground state.", "In r²SCAN+rVV10, a gap as narrow as this crystal's is often half the real one, or less."]}, "run_times": {"this_property": ["Drawing of randomly displaced supercells: 1 s on 4 vCPUs (AMD EPYC).", "r²SCAN+rVV10 single point, 82 runs: from 11 s (32 atoms, 18 k-points) to 67 s (40 atoms, 48 k-points) on 16 vCPUs, summing to 32 min.", "phono3py and FourPhonon, phonon Boltzmann transport with three-phonon scattering and randomly sampled four-phonon processes, after a fit of force constants to given forces (8 atoms, 1,331 three-phonon q-points): 61 s on 16 vCPUs (Intel Xeon).", "Together these used 8.8 vCPU-hours."]}}